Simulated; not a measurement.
{"formula": "Tl3Mg2US6", "space_group": "C2/m", "property": "altermagnetism and spin splitting", "method": {"name": "r²SCAN", "program": "dft", "known_error": "Its classing of a given order agreed with a second analysis for all 137 antiferromagnets in our tests, so it is as sure as the calculated order and structure."}, "notes": ["The values leave out spin–orbit coupling.", "The remaining notes are on the crystal's structure and ground state.", "A partly filled 5f shell has several states in r²SCAN, and a calculation can end in one that is up to 0.1 eV per atom above the lowest, with another gap and another ranking of the magnetic orders.", "The moments on uranium are the spins alone, without the orbital moment, which opposes the spin and is usually as large or larger. The real moments on uranium, and their order, may be quite different, or they may vanish.", "r²SCAN puts the filled 5f levels of uranium too high and the empty ones too low, so the real gap may be much wider than r²SCAN's.", "With spin–orbit coupling a gap in r²SCAN is usually too narrow, so it needn't be nearer the real one than the gap without.", "r²SCAN can choose the wrong magnetic order, or give one to a crystal that really has none."], "values": {"is_altermagnet": false, "largest_spin_moment_within_a_sphere_μB": 1.23}, "structure": {"cell": {"a": 6.658, "b": 11.537, "c": 7.83, "beta": 106.38}, "sites": [["Tl", "2a", 0, 0, 0], ["Tl", "4g", 0, 0.3319, 0], ["Mg", "4h", 0, 0.1666, 0.5], ["U", "2d", 0, 0.5, 0.5], ["S", "4i", 0.2339, 0, 0.6933], ["S", "8j", 0.2291, 0.3349, 0.6911]], "relaxed_in": "r²SCAN", "starting_structure": "a calculated one from the Alexandria database"}, "ground_state": {"method": "r²SCAN", "program": "dft", "energy_above_hull_meV_per_atom": 0, "magnetic_order": "antiferromagnetic"}, "notes_on_the_results": {"notes": ["In the calculated order, spins are parallel out to 6.66 Å, and opposed in all of the U–U pairs at 7.83 Å and in all at 8.73 Å. The real crystal's pattern can be another.", "It isn't an altermagnet, since a translation takes one spin's atoms to the other's, which makes the two spins' bands the same at every k-point. None of the orders that were searched is one."]}}